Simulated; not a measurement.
{"step": "AlI* → Al* + I*", "covered_by": "I*, 3 in the cell, or 3.2 a nm²", "face": "NiAl(110)", "about": "Part of a network of reactions for the thermal atomic layer deposition of NiAl on itself. The slab was cut from the crystal at rev-vdW-DF2's lattice (a = 2.881 Å), and is 6.2 Å thick, with its lowest 50% of atoms held and Al and Ni outermost. In rev-vdW-DF2 it had the lowest surface energy of 8 endings of 5 low-index faces that aren't polar, each in its smallest cell, at chemical potentials midway between those of the film's equilibria with its two neighbouring solids. In rev-vdW-DF2's tests of this slab with Cl, CO and an adatom, a finer k-mesh than the energies' moved an energy of adsorption by up to 0.02 eV (1.2%), a wider cell (where the site was the same) by 0.01 eV (1.1%), and more held layers by 0.04 eV (2.9%), where the percentages are of those energies' mean size.", "method": "Plane-wave PAW DFT in our DFT code. rev-vdW-DF2 made the structures and vibrations, from starts that learned potentials proposed, and r²SCAN+rVV10, optB88-vdW and RPBE are single points on those structures. optB88-vdW is close kin to rev-vdW-DF2, so their agreement shows little. RPBE has no dispersion, so it binds large fragments too weakly, to the slab and to each other. A star marks what is adsorbed. Energies are electronic, with no zero-point energy unless they say so. PET-MAD ran with D3 dispersion. The slab is Al32Ni32, with its lowest 32 atoms held, in a cell of 0.94 nm² by 22.5 Å, with a dipole correction. Its k-mesh is 2×2 shifted for structures and 3×3 for energies, which are extrapolated from a Gaussian smearing of 0.2 eV. Each energy had a search for lower electronic states. rev-vdW-DF2's also tested for a magnet, and the other methods have spin only where it found one. In a bond or a structure the slab's atoms are marked (s) and the layer's (l), and z is from the slab's highest atom under the layer alone. Atoms count as bonded within 1.22 times the sum of their covalent radii plus 0.1 Å, and hollows of different stacking aren't told apart. Wavenumbers are with the slab held still, so by the reduced mass the stretch of a bond to one of its atoms is too low, by up to about half where that atom is much the lighter. The layer is held still too, so the stretch of a heavy atom's bond to one of its light atoms can be several times too low. The layer's copies are spectators, and whatever the equation names is added to them. Every structure has that same count, which stay whole on the slab but are arranged anew, and its energy is taken against the layer alone, as its own search arranged it, which needn't be the lowest way. What is added can squeeze the spectators into the rest of a small cell, which can cost more than on a wide face at this coverage. Only a metal atom that is added, bare or in a complex, may bond to spectators, and not if one of its ligands is their like. Any other bond to one counts as another species, and so as another step. Whether such a layer would form, or last at a process's temperature, isn't tested here. Each reactant and product is at its lowest found, in a cell of its own with the whole layer.", "the_layer_alone_in_rev-vdW-DF2": {"copies_by_their_bonds": {"I to 2 Al and 2 Ni": 3}}, "search": "The learned potential PET-MAD began 18 scans and 40 guesses with the bonds half made, tried tops in 64 further arrangements of the spectators, and refined the lowest. DFT tried 3 of its lowest paths, and a lower one may exist. Moves between sites, of the spectators too, are taken to be faster than the step.", "known_errors": ["Against 15 barriers of small molecules on Ru, Rh, Ir and NiAl, derived from measurements (three are those of functionals that match molecular beams, one of them RPBE), the mean absolute error was 0.41 eV (46% of the mean size) in rev-vdW-DF2, 0.50 (55%) in r²SCAN+rVV10, 0.35 (39%) in optB88-vdW and 0.16 (18%) in RPBE. On average rev-vdW-DF2 put the 7 from the gas 0.56 eV (77%) too low, the 5 splittings on the surface 0.29 eV (31%) too low and the 3 recombinations 0.28 eV (22%) too high. In rev-vdW-DF2, 29 differences between them of over 0.2 eV (0.87 on average) were 58% off, and 86% had the right sign. So rev-vdW-DF2 missed our pass mark (0.2 eV and 25%, with differences under 50% off and 85% right in sign). RPBE met it. Trends between faces are barely tested. No measured case had a halogen, a precursor or a large ligand, or was on Mo or a silicide.", "In all 26 whole reactions that were checked against tabulated enthalpies (of metal halides, carbonyls and RuO₄), all four methods put the way from the gaseous precursor to the film too far uphill, by a mean 1.6 to 1.9 eV a molecule (47% to 57% of the mean size). Their spread doesn't show this error, and how it's shared among the steps is unknown.", "That check is of clean faces. Among spectators only two values were checked, water's binding among O on Ru and CO's barrier to burning among O on Rh (with 0.44 of a layer, against the measured 0.5), and the mean absolute error was 0.18 eV (20% of the mean size) in rev-vdW-DF2, 0.33 (37%) in r²SCAN+rVV10, 0.18 (21%) in optB88-vdW and 0.27 (30%) in RPBE. These are too few for a pass.", "A lower arrangement may exist. A fragment that is no step's reactant has seldom had such a start.", "Of 161 random states and tops on covered faces, a search twice as long from another seed found one lower by over 0.1 eV for 29 (18%), by 1.12 eV at most, and only a higher one for 25. It found one for 1 of the 2 that had none.", "In 14 random cases with no spin in the narrower cells, VASP's r²SCAN+rVV10 gave the saddles' heights over their two ends within 0.008 eV of this program's on average (1.0% of their mean size), and 0.04 eV at worst."], "outcome": "The top is a saddle that was converged on DFT's forces, with a negative curvature along its mode. DFT relaxations from its two sides gave the structures before and after it. Those could stop at 0.05 eV/Å, so either may be a shelf and no true minimum. The Al–I distance is already 3.40 Å in the minimum before this saddle, which is past what counts as a bond. ", "top_above_the_reactants_eV": {"covered": {"rev-vdW-DF2": 1.3, "r²SCAN+rVV10": 1.63, "optB88-vdW": 1.28, "RPBE": 1.84, "range": "0.56 eV, 37% of their mean size (0.35 eV without RPBE)"}, "clean": {"rev-vdW-DF2": 0.65, "r²SCAN+rVV10": 0.8, "optB88-vdW": 0.68, "RPBE": 0.96}}, "top_above_the_free_molecule_eV": {"covered": {"rev-vdW-DF2": -1.32, "r²SCAN+rVV10": -1.53, "optB88-vdW": -1.29, "RPBE": -0.32, "range": "1.21 eV, 109% of their mean size (0.24 eV without RPBE)", "signs": "agree"}, "clean": {"rev-vdW-DF2": -1.77, "r²SCAN+rVV10": -2.15, "optB88-vdW": -1.68, "RPBE": -1.09}}, "top_above_the_products_eV": {"covered": {"rev-vdW-DF2": 0.74, "r²SCAN+rVV10": 0.99, "optB88-vdW": 0.67, "RPBE": 0.88, "range": "0.32 eV, 39% of their mean size (0.32 eV without RPBE)"}, "clean": {"rev-vdW-DF2": 0.15, "r²SCAN+rVV10": 0.23, "optB88-vdW": 0.12, "RPBE": 0.09}}, "reaction_energy_eV": {"covered": {"rev-vdW-DF2": 0.56, "r²SCAN+rVV10": 0.64, "optB88-vdW": 0.61, "RPBE": 0.96, "range": "0.40 eV, 58% of their mean size (0.08 eV without RPBE)", "signs": "agree"}, "clean": {"rev-vdW-DF2": 0.5, "r²SCAN+rVV10": 0.57, "optB88-vdW": 0.56, "RPBE": 0.87}}, "rise_of_the_top_from_the_clean_face_eV": {"rev-vdW-DF2": 0.45, "r²SCAN+rVV10": 0.62, "optB88-vdW": 0.39, "RPBE": 0.76, "range": "0.37 eV, 67% of their mean size (0.23 eV without RPBE)", "signs": "agree"}, "rates": {"about": "By transition-state theory, at kT/h over the highest in free energy of the top and the two sides, with no tunnelling, diffusion or count of equivalent paths. Where two fragments meet, a constant is per site, and is to be multiplied by both coverages. The adsorbate's atoms vibrate harmonically on a rigid slab, with imaginary modes and those under 50 cm⁻¹ raised to that, which understates the entropy of what is loosely bound. They leave out the layer's own vibrations and the entropy of its arrangements.", "°C": [200, 300, 400], "forward": {"rev-vdW-DF2_zero_point_change_to_the_top_eV": -0.03, "rev-vdW-DF2_prefactor_over_the_top_at_300_°C_per_s": "8.9e+12", "log10_rate_constant_per_s": {"rev-vdW-DF2": [-0.6, 1.8, 3.5], "r²SCAN+rVV10": [-4.2, -1.2, 0.9], "optB88-vdW": [-0.5, 1.9, 3.6], "RPBE": [-6.4, -3.0, -0.6], "range": [5.9, 4.9, 4.2], "range_without_RPBE": [3.7, 3.1, 2.7]}}, "backward": {"rev-vdW-DF2_zero_point_change_to_the_top_eV": -0.01, "rev-vdW-DF2_prefactor_over_the_top_at_300_°C_per_s": "5.7e+12", "log10_rate_constant_per_s": {"rev-vdW-DF2": [5.0, 6.4, 7.3], "r²SCAN+rVV10": [2.3, 4.1, 5.4], "optB88-vdW": [5.8, 7.0, 7.9], "RPBE": [3.5, 5.1, 6.3], "range": [3.5, 2.9, 2.5], "range_without_RPBE": [3.5, 2.9, 2.5]}}, "from_the_gas": {"about": "Of an ideal gas that is trapped at every collision, and then either leaves or takes this step, on 15 sites a nm². It assumes a free way to where the path begins, which may be a ready hole in the layer, so the real chance may be orders of magnitude lower.", "collisions_per_site_and_s_at_10_Pa": [6500.0, 5900.0, 5500.0], "log10_chance_per_collision_if_the_way_in_is_free": {"rev-vdW-DF2": [0.0, 0.0, 0.0], "r²SCAN+rVV10": [0.0, 0.0, 0.0], "optB88-vdW": [0.0, 0.0, 0.0], "RPBE": [-0.6, -0.9, -1.2], "range": [0.6, 0.9, 1.2], "range_without_RPBE": [0.0, 0.0, 0.0]}}}, "in_rev-vdW-DF2": {"apart": {"AlI*": "Al to 2 Al and 2 Ni", "Al*": "Al to 2 Al and 2 Ni", "I*": "I to 2 Al and 2 Ni"}, "along_the_path": {"before": {"eV_against_the_top_on_the_structures_mesh": -0.06, "parting_Al1–I2_Å": 3.4, "bonded": "Al to 2 Al and 2 Ni; I to 1 Al and 1 Ni"}, "top": {"eV_against_the_top_on_the_structures_mesh": 0.0, "parting_Al1–I2_Å": 4.15, "bonded": "Al to 1 Al and 1 Ni; I to 1 Al and 1 Ni"}, "after": {"eV_against_the_top_on_the_structures_mesh": -0.22, "parting_Al1–I2_Å": 5.08, "bonded": "Al to 2 Al and 2 Ni; I to 1 Al and 1 Ni"}}, "at_the_top": {"bonds_to_the_slab_Å": {"Al1–Ni(s)": [2.31], "Al1–Al(s)": [3.15], "I2–Ni(s)": [2.63], "I2–Al(s)": [2.84]}, "bader_charge_e": 0.19, "bader_charges_e": {"Al1": 0.66, "I2": -0.47}, "work_function_eV": {"the_layer_alone": 4.39, "with_it": 4.53}, "wavenumbers_cm-1": "35i 48 65 69 102 234", "to_the_nearest_spectators_Å": ["I2–I(l) 3.85", "I2–I(l) 3.91", "I2–I(l) 4.05"], "structure_Å": "Al1 0.00 0.00 2.18; I2 -1.03 4.01 2.36; Al(s) -2.20 0.17 -0.07; Ni(s) 0.26 0.17 -0.10; Al(s) -0.56 2.51 0.00; Ni(s) -1.42 4.89 -0.09; I(l) -3.66 1.23 2.06; I(l) 1.19 7.24 2.36; I(l) 2.99 3.54 2.09"}}, "doubts": ["The barrier to getting through the layer from the gas has no estimate here, and may be what limits this step."], "run_times": ["a search for a fragment's layers with the learned potential PET-MAD (74 atoms): 964 s on 16 vCPUs (AMD EPYC).", "anneals by molecular dynamics, and relaxations with a learned potential, and not DFT (67 atoms): 43 s on one shared H100.", "relaxations with a learned potential, and not DFT (67 atoms): 1 s on one shared H100.", "rev-vdW-DF2 relaxation of a slab in our DFT code, 4 runs (67 atoms): 32 to 48 s each on 16 vCPUs (AMD EPYC).", "rev-vdW-DF2 single point on a slab in our DFT code, with a search for lower electronic states, 3 runs (67 to 69 atoms): 24 to 242 s each on 16 vCPUs (AMD EPYC, Intel Xeon).", "a search for a fragment's poses with the learned potential PET-MAD (66 atoms): 98 s on 16 vCPUs (AMD EPYC).", "a search for a step's saddles with the learned potential PET-MAD, 2 runs (66 to 69 atoms): 559 to 624 s each on 16 vCPUs (AMD EPYC).", "a search for a fragment's poses among spectators with the learned potential PET-MAD (69 atoms): 167 s on 16 vCPUs (Intel Xeon).", "rev-vdW-DF2 search for a saddle and its ends in our DFT code, with the learned potential PET-MAD choosing the steps, 3 runs (69 atoms): 570 to 925 s each on 16 vCPUs (AMD EPYC).", "r²SCAN+rVV10 single point on a slab in our DFT code, with a search for lower electronic states, 2 runs (67 to 69 atoms): 126 to 179 s each on 16 vCPUs (AMD EPYC, Intel Xeon).", "optB88-vdW single point on a slab in our DFT code, with a search for lower electronic states, 2 runs (67 to 69 atoms): 27 to 41 s each on 16 vCPUs (AMD EPYC).", "RPBE single point on a slab in our DFT code, with a search for lower electronic states, 2 runs (67 to 69 atoms): 35 to 54 s each on 16 vCPUs (AMD EPYC, Intel Xeon).", "rev-vdW-DF2 force constants of an adsorbate by finite differences in our DFT code (69 atoms): 100 s on 16 vCPUs (AMD EPYC)."]}